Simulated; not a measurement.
{"formula": "LiTaO3", "space_group": "R3c", "property": "relaxed structure and ground state", "method": {"name": "vdW-DF-cx", "program": "VASP 6.6.1", "in_general": "The crystal is relaxed with density functional theory in VASP, a plane-wave PAW code, using vdW-DF-cx, a nonlocal van der Waals functional, with spin. DFT starts from a learned potential's guess (PET-MAD or PET-OMat) where that lies near the starting structure, and from the starting structure too where the guess goes far. A few collinear magnetic orders are tried wherever a moment survives, and the relaxation keeps the starting symmetry unless such an order lowers it. All this is at 0 K, for perfectly ordered crystals, without zero-point energy, spin–orbit coupling or a Hubbard U. VASP gives the energies, forces and stresses, and our own optimiser moves the atoms and the cell, with the stress corrected for the finite cutoff."}, "structure": {"cell": {"a": 5.152, "c": 13.801}, "sites": [["Li", "6a", 0, 0, 0], ["Ta", "6a", 0, 0, 0.2166], ["O", "18b", 0.0476, 0.344, 0.2861]], "relaxed_in": "vdW-DF-cx", "starting_structure": "a measured one from the Crystallography Open Database", "before_relaxation": {"space_group": "R3c", "cell": {"a": 5.154, "c": 13.783}, "sites": [["Li", "6a", 0, 0, 0], ["Ta", "6a", 0, 0, 0.2201], ["O", "18b", 0.0495, 0.3434, 0.289]]}}, "values": {"volume_Å3_per_atom": 10.58, "density_g_per_cm3": 7.41, "formation_energy_eV_per_atom": -2.801, "band_gap_eV": 3.8, "least_direct_gap_eV": 3.83, "magnetic_order": "none"}, "measured": ["Measured at 293 K: a = 5.154 Å and c = 13.783 Å (Hsu et al., Acta Crystallographica B, 1997; COD 2101846). The relaxed volume is 0.1% larger. In the measured cell, the relaxed fractional coordinates put every atom within 0.04 Å of its measured place."], "notes_on_the_results": {"notes": ["Relaxed LiTaO₃: space group R3c, 10 atoms in the primitive cell, 10.58 Å³ per atom, 7.41 g/cm³", "Neighbours: Li has 6 O (3 at 2.04 and 3 at 2.28 Å) [LiO₆ octahedron, uneven bonds, angles 74 to 110°]. Ta has 6 O (3 at 1.92 and 3 at 2.07 Å) [TaO₆ octahedron, angles 83 to 97°]. O has 2 Ta at 1.92 and 2.07 Å and 2 Li at 2.04 and 2.28 Å. The shortest Li–Ta distance is 2.99 Å, Li–Li 3.76 Å and Ta–Ta 3.76 Å.", "Formation energy: −2.801 eV per atom, from bcc Li (space group Im-3m), bcc Ta (space group Im-3m) and O₂ molecules.", "Magnetism: no moments survive from a start with parallel spins.", "Band gap (vdW-DF-cx): 3.80 eV, indirect, from a point near k = (0, 0.04, 0.48) to Γ. At their nearest, the two edges' k-points lie 0.22 Å⁻¹ apart. The least direct gap is 3.83 eV, at Γ. Here k is in the reciprocal axes of the conventional cell."]}, "run_times": {"this_calculation": ["VASP, vdW-DF-cx single point, 2 runs (10 atoms): 39 s (4×4×4 k-mesh, spin-polarised, light settings) and 64 s (6×6×6 k-mesh) on 16 vCPUs.", "The learned potential PET-OMat, finite-difference Hessian to precondition DFT's relaxation (10 atoms): 8 s on 4 vCPUs (AMD EPYC).", "VASP, vdW-DF-cx relaxation (10 atoms, 4×4×4 k-mesh, 3 steps): 62 s on 16 vCPUs (AMD EPYC).", "VASP, vdW-DF-cx single point with band energies, 3 runs (10 atoms, 108 k-points): from 35 s (bands at 11 k-points) to 64 s (bands at 92 k-points) on 16 vCPUs, summing to 2.6 min.", "Together these used 87 vCPU-minutes."]}}